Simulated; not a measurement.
{"formula": "Ba2Ti2Fe2As4O", "space_group": "I4/mmm", "property": "electric field gradients and quadrupole couplings", "method": {"name": "r²SCAN", "program": "dft", "known_error": "In our tests on 74 crystals, none a known magnet or with a U, 83 quadrupole couplings lay typically 10% from the measured ones, but small ones can be far off, and in four salts with nearly degenerate d orbitals Fe's Mössbauer splittings were mostly 1.6 to 3 times too large."}, "notes": ["The gradients are for atoms at rest. Vzz is the tensor's principal value of largest size. A coupling is the size of eQVzz/h, for the isotope's tabulated quadrupole moment Q (Stone, IAEA, INDC(NDS)-0833, 2021). A site's number counts its element's sites in the structure's order.", "The gradients are those of the magnetic state, whose order, uneven filling of the orbitals or slight distortion can give a site a gradient or an asymmetry that the structure's symmetry forbids. Where it makes a site's atoms differ, the largest is given. An NQR line leaves out the hyperfine field of that order, which would split it.", "The remaining notes are on the crystal's structure and ground state.", "In square sheets of Fe in tetrahedra, r²SCAN gives moments that are too large, and often a gap. Real crystals with such sheets are mostly metals, with smaller moments or, as in FeSe and LiFeAs, no magnetic order.", "r²SCAN can give a metal moments that are too large, or that the real one lacks, and can choose the wrong order."], "caution": "Some of these results are doubtful; see the notes after them.", "values": {"sites": {"Ba": {"Vzz_1e21_V_per_m2": -4.45, "asymmetry": 0.39, "isotope": "137Ba", "quadrupole_coupling_size_MHz": 25.4, "highest_NQR_line_MHz": 13.0}, "Ti": {"Vzz_1e21_V_per_m2": 7.61, "asymmetry": 0.16, "isotope": "49Ti", "quadrupole_coupling_size_MHz": 45.5, "highest_NQR_line_MHz": 9.72}, "Fe": {"Vzz_1e21_V_per_m2": 2.21, "asymmetry": 0.9}, "As1": {"Vzz_1e21_V_per_m2": -0.48, "asymmetry": 0.68, "Vzz_axis": "along c", "isotope": "75As", "quadrupole_coupling_size_MHz": 3.59, "highest_NQR_line_MHz": 1.93}, "As2": {"Vzz_1e21_V_per_m2": 1.49, "asymmetry": 0.51, "Vzz_axis": "at right angles to c", "isotope": "75As", "quadrupole_coupling_size_MHz": 11.2, "highest_NQR_line_MHz": 5.84}, "O": {"Vzz_1e21_V_per_m2": -0.65, "asymmetry": 0.09, "isotope": "17O", "quadrupole_coupling_size_MHz": 0.401, "highest_NQR_line_MHz": 0.12}}}, "structure": {"cell": {"a": 4.032, "c": 27.969}, "sites": [["Ba", "4e", 0, 0, 0.1318], ["Ti", "4c", 0, 0.5, 0], ["Fe", "4d", 0, 0.5, 0.25], ["As", "4e", 0, 0, 0.2992], ["As", "4e", 0, 0, 0.4362], ["O", "2a", 0, 0, 0]], "relaxed_in": "r²SCAN", "starting_structure": "a measured one from the Crystallography Open Database"}, "ground_state": {"method": "r²SCAN", "program": "dft", "energy_above_hull_meV_per_atom": 5, "magnetic_order": "antiferromagnetic"}, "notes_on_the_results": {"notes": ["By Löwdin's projections, As1's p orbital along the axis of Vzz holds 1.37 electrons, and the two across it 1.36 each on average; As2's p orbital along the axis of Vzz holds 1.34 electrons, and the two across it 1.33 each on average. These counts move charge from anions to cations, so they compare only between sites with like neighbours, and to about 0.03 electron. So small an imbalance says little about the gradient.", "At Ba, Ti, Fe and O, a coarser mesh of k-points may change the gradient by up to a quarter, or by 0.04 × 10²¹ V/m² where it is small.", "Where the asymmetry is near 1, Vzz's sign and axis say little.", "The remaining notes are on the crystal's structure and ground state.", "In its magnetic order, a distortion strains the crystal by up to 1.3%, which is averaged out in the structure that is given."]}, "run_times": {"this_property": ["r²SCAN single point with electric field gradients, 2 runs (22 atoms, spin-polarised): 80 s (243 k-points) and 3.5 min (480 k-points) on 16 vCPUs.", "r²SCAN single point (22 atoms, 200 k-points, spin-polarised): 96 s on 16 vCPUs (AMD EPYC).", "Together these used 1.7 vCPU-hours."]}}